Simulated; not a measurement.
{"series": "A molecule breaks one of a surface atom's bonds (the etchant: CF₄; the proton's relay: none; the atom's end groups: F₂; the atom's bonds to the solid: 2; the kind of bond: one to the solid)", "what_changes": "the surface and its site", "about": "These values are gathered from the members' own records, and the series may have further members that aren't given here. A pair of members is compared in the methods that have both. The methods disagree on it if two put it in opposite orders, each by more than any stated margin, and it's otherwise too close to tell if one is within that margin. Signs are counted likewise. A percentage is null where the mean size is within the margin. Agreement between methods doesn't show that they're right.", "quantities": [{"quantity": "the barrier from the lowest earlier minimum on the surface to the saddle, in eV", "methods_and_checks": ["Plane-wave PAW DFT on slabs in VASP 6.6.1, with no zero-point terms. A learned potential proposed the structures, r²SCAN+rVV10 converged them, and any other method is a single point on those. Where 17 saddles from the same search were set against experiments, mostly for small molecules on silicon and metals, r²SCAN+rVV10's energy from the gas was off by 0.38 eV on average (70% of their mean size), and too low in 16. Against seven measured activation energies of eliminations from silanes, halodisilanes and germanes in the gas, r²SCAN+rVV10 with zero-point terms was off by 0.18 eV on average (8%), and missed our mark on the changes between like reactions (0.28 eV off, or about 100% of their mean size). On those molecules ωB97M-V (7%) and CCSD(T) (5%) met our marks. The highest step of one atom's removal didn't predict the measured activation energies of eight whole etches of Si and SiO₂, and missed our mark. Three of those, all by halogens or their atoms, had a stage for which no path to a stable product was found, and the other five were off by 0.8 eV on average (about 80%). These checks, and any counts of repeated searches, are from calculations in our DFT code, another code. The quickest 26 of 28 steps that were searched afresh in both codes had the same sort of outcome, though in one a search found only a part of the path. Their r²SCAN+rVV10 barriers and other energies differed by a mean 0.018 eV (under 2%), and by at most 0.05 eV but for two reaction energies (0.13 and 0.28 eV), whose searches probably found different products. The other 2 weren't compared. RPBE has no dispersion term, so can put a state that dispersion binds, as it does a large adsorbed molecule, far too high. The methods' agreement is therefore also counted without it. A value “on a cluster” is a hybrid's on the slab, corrected to the named method on a cluster that is cut from it, and so isn't independent of that hybrid's."], "members": [{"member": "amorphous SiO₂ with 4.1 F per nm²; site 2; (*O)₂SiF₂; bond to *O (a back bond)", "note": "Its own record lists a doubt.", "r²SCAN+rVV10": 3.16, "CCSD(T) on a cluster": 3.56, "HSE06-D3(BJ)": 3.46, "rev-vdW-DF2": 3.03, "RPBE": 3.24, "ωB97M-V on a cluster": 3.36}, {"member": "α-quartz SiO₂(0001) with 9.7 F per nm²; site 1; (*O)₂SiF₂; bond to *O (a back bond)", "note": "Its own record lists a doubt.", "r²SCAN+rVV10": 3.77, "CCSD(T) on a cluster": 4.25, "HSE06-D3(BJ)": 4.19, "rev-vdW-DF2": 3.74, "RPBE": 4.49, "ωB97M-V on a cluster": 4.09}, {"member": "α-quartz SiO₂(0001) with 9.7 geminal silanols per nm²; site 1; (*O)₂SiF₂; bond to *O (a back bond)", "note": "Its own record lists a doubt.", "r²SCAN+rVV10": 4.18, "CCSD(T) on a cluster": 4.72, "HSE06-D3(BJ)": 4.64, "rev-vdW-DF2": 4.17, "RPBE": 5.13, "ωB97M-V on a cluster": 4.55}], "agreement": {"margin": 0.03, "all methods but CCSD(T) on a cluster and RPBE and ωB97M-V on a cluster": {"on_each_member's_sign": {"agree": 3, "disagree": 0}, "on_each_pair's_order": {"agree": 3, "disagree": 0}}, "all methods": {"on_each_member's_sign": {"agree": 3, "disagree": 0}, "on_each_pair's_order": {"agree": 3, "disagree": 0}}, "HSE06-D3(BJ) against r²SCAN+rVV10": {"on_each_member's_sign": {"agree": 3, "disagree": 0}, "on_each_pair's_order": {"agree": 3, "disagree": 0}, "mean_difference": 0.393, "mean_absolute_difference_as_percent_of_the_mean_size": 10.6, "mean_absolute_difference_in_changes_between_members_as_percent_of_their_mean_size": 15.7}, "rev-vdW-DF2 against r²SCAN+rVV10": {"on_each_member's_sign": {"agree": 3, "disagree": 0}, "on_each_pair's_order": {"agree": 3, "disagree": 0}, "mean_difference": -0.0567, "mean_absolute_difference_as_percent_of_the_mean_size": 1.5, "mean_absolute_difference_in_changes_between_members_as_percent_of_their_mean_size": 11.8}, "CCSD(T) on a cluster against r²SCAN+rVV10": {"on_each_member's_sign": {"agree": 3, "disagree": 0}, "on_each_pair's_order": {"agree": 3, "disagree": 0}, "mean_difference": 0.473, "mean_absolute_difference_as_percent_of_the_mean_size": 12.8, "mean_absolute_difference_in_changes_between_members_as_percent_of_their_mean_size": 13.7}, "RPBE against r²SCAN+rVV10": {"on_each_member's_sign": {"agree": 3, "disagree": 0}, "on_each_pair's_order": {"agree": 3, "disagree": 0}, "mean_difference": 0.583, "mean_absolute_difference_as_percent_of_the_mean_size": 15.8, "mean_absolute_difference_in_changes_between_members_as_percent_of_their_mean_size": 85.3}, "ωB97M-V on a cluster against r²SCAN+rVV10": {"on_each_member's_sign": {"agree": 3, "disagree": 0}, "on_each_pair's_order": {"agree": 3, "disagree": 0}, "mean_difference": 0.297, "mean_absolute_difference_as_percent_of_the_mean_size": 8.0, "mean_absolute_difference_in_changes_between_members_as_percent_of_their_mean_size": 16.7}}}, {"quantity": "the largest rise on the whole way from the reactants to the products, any desorption included, in eV", "methods_and_checks": ["Plane-wave PAW DFT on slabs in VASP 6.6.1, with no zero-point terms. A learned potential proposed the structures, r²SCAN+rVV10 converged them, and any other method is a single point on those. Where 17 saddles from the same search were set against experiments, mostly for small molecules on silicon and metals, r²SCAN+rVV10's energy from the gas was off by 0.38 eV on average (70% of their mean size), and too low in 16. Against seven measured activation energies of eliminations from silanes, halodisilanes and germanes in the gas, r²SCAN+rVV10 with zero-point terms was off by 0.18 eV on average (8%), and missed our mark on the changes between like reactions (0.28 eV off, or about 100% of their mean size). On those molecules ωB97M-V (7%) and CCSD(T) (5%) met our marks. The highest step of one atom's removal didn't predict the measured activation energies of eight whole etches of Si and SiO₂, and missed our mark. Three of those, all by halogens or their atoms, had a stage for which no path to a stable product was found, and the other five were off by 0.8 eV on average (about 80%). These checks, and any counts of repeated searches, are from calculations in our DFT code, another code. The quickest 26 of 28 steps that were searched afresh in both codes had the same sort of outcome, though in one a search found only a part of the path. Their r²SCAN+rVV10 barriers and other energies differed by a mean 0.018 eV (under 2%), and by at most 0.05 eV but for two reaction energies (0.13 and 0.28 eV), whose searches probably found different products. The other 2 weren't compared. RPBE has no dispersion term, so can put a state that dispersion binds, as it does a large adsorbed molecule, far too high. The methods' agreement is therefore also counted without it. A value “on a cluster” is a hybrid's on the slab, corrected to the named method on a cluster that is cut from it, and so isn't independent of that hybrid's."], "members": [{"member": "amorphous SiO₂ with 4.1 F per nm²; site 2; (*O)₂SiF₂; bond to *O (a back bond)", "note": "Its own record lists a doubt.", "r²SCAN+rVV10": 3.16, "CCSD(T) on a cluster": 3.56, "HSE06-D3(BJ)": 3.46, "rev-vdW-DF2": 3.03, "RPBE": 3.51, "ωB97M-V on a cluster": 3.36}, {"member": "α-quartz SiO₂(0001) with 9.7 F per nm²; site 1; (*O)₂SiF₂; bond to *O (a back bond)", "note": "Its own record lists a doubt.", "r²SCAN+rVV10": 3.77, "CCSD(T) on a cluster": 4.25, "HSE06-D3(BJ)": 4.19, "rev-vdW-DF2": 3.74, "RPBE": 4.63, "ωB97M-V on a cluster": 4.09}, {"member": "α-quartz SiO₂(0001) with 9.7 geminal silanols per nm²; site 1; (*O)₂SiF₂; bond to *O (a back bond)", "note": "Its own record lists a doubt.", "r²SCAN+rVV10": 4.18, "CCSD(T) on a cluster": 4.72, "HSE06-D3(BJ)": 4.64, "rev-vdW-DF2": 4.17, "RPBE": 5.28, "ωB97M-V on a cluster": 4.55}], "agreement": {"margin": 0.03, "all methods but CCSD(T) on a cluster and RPBE and ωB97M-V on a cluster": {"on_each_member's_sign": {"agree": 3, "disagree": 0}, "on_each_pair's_order": {"agree": 3, "disagree": 0}}, "all methods": {"on_each_member's_sign": {"agree": 3, "disagree": 0}, "on_each_pair's_order": {"agree": 3, "disagree": 0}}, "HSE06-D3(BJ) against r²SCAN+rVV10": {"on_each_member's_sign": {"agree": 3, "disagree": 0}, "on_each_pair's_order": {"agree": 3, "disagree": 0}, "mean_difference": 0.393, "mean_absolute_difference_as_percent_of_the_mean_size": 10.6, "mean_absolute_difference_in_changes_between_members_as_percent_of_their_mean_size": 15.7}, "rev-vdW-DF2 against r²SCAN+rVV10": {"on_each_member's_sign": {"agree": 3, "disagree": 0}, "on_each_pair's_order": {"agree": 3, "disagree": 0}, "mean_difference": -0.0567, "mean_absolute_difference_as_percent_of_the_mean_size": 1.5, "mean_absolute_difference_in_changes_between_members_as_percent_of_their_mean_size": 11.8}, "CCSD(T) on a cluster against r²SCAN+rVV10": {"on_each_member's_sign": {"agree": 3, "disagree": 0}, "on_each_pair's_order": {"agree": 3, "disagree": 0}, "mean_difference": 0.473, "mean_absolute_difference_as_percent_of_the_mean_size": 12.8, "mean_absolute_difference_in_changes_between_members_as_percent_of_their_mean_size": 13.7}, "RPBE against r²SCAN+rVV10": {"on_each_member's_sign": {"agree": 3, "disagree": 0}, "on_each_pair's_order": {"agree": 3, "disagree": 0}, "mean_difference": 0.77, "mean_absolute_difference_as_percent_of_the_mean_size": 20.8, "mean_absolute_difference_in_changes_between_members_as_percent_of_their_mean_size": 73.5}, "ωB97M-V on a cluster against r²SCAN+rVV10": {"on_each_member's_sign": {"agree": 3, "disagree": 0}, "on_each_pair's_order": {"agree": 3, "disagree": 0}, "mean_difference": 0.297, "mean_absolute_difference_as_percent_of_the_mean_size": 8.0, "mean_absolute_difference_in_changes_between_members_as_percent_of_their_mean_size": 16.7}}}, {"quantity": "the saddle's energy from the gas, in eV", "methods_and_checks": ["Plane-wave PAW DFT on slabs in VASP 6.6.1, with no zero-point terms. A learned potential proposed the structures, r²SCAN+rVV10 converged them, and any other method is a single point on those. Where 17 saddles from the same search were set against experiments, mostly for small molecules on silicon and metals, r²SCAN+rVV10's energy from the gas was off by 0.38 eV on average (70% of their mean size), and too low in 16. Against seven measured activation energies of eliminations from silanes, halodisilanes and germanes in the gas, r²SCAN+rVV10 with zero-point terms was off by 0.18 eV on average (8%), and missed our mark on the changes between like reactions (0.28 eV off, or about 100% of their mean size). On those molecules ωB97M-V (7%) and CCSD(T) (5%) met our marks. The highest step of one atom's removal didn't predict the measured activation energies of eight whole etches of Si and SiO₂, and missed our mark. Three of those, all by halogens or their atoms, had a stage for which no path to a stable product was found, and the other five were off by 0.8 eV on average (about 80%). These checks, and any counts of repeated searches, are from calculations in our DFT code, another code. The quickest 26 of 28 steps that were searched afresh in both codes had the same sort of outcome, though in one a search found only a part of the path. Their r²SCAN+rVV10 barriers and other energies differed by a mean 0.018 eV (under 2%), and by at most 0.05 eV but for two reaction energies (0.13 and 0.28 eV), whose searches probably found different products. The other 2 weren't compared. RPBE has no dispersion term, so can put a state that dispersion binds, as it does a large adsorbed molecule, far too high. The methods' agreement is therefore also counted without it. A value “on a cluster” is a hybrid's on the slab, corrected to the named method on a cluster that is cut from it, and so isn't independent of that hybrid's."], "members": [{"member": "amorphous SiO₂ with 4.1 F per nm²; site 2; (*O)₂SiF₂; bond to *O (a back bond)", "note": "Its own record lists a doubt.", "r²SCAN+rVV10": 2.83, "CCSD(T) on a cluster": 3.34, "HSE06-D3(BJ)": 3.24, "rev-vdW-DF2": 2.79, "RPBE": 3.51, "ωB97M-V on a cluster": 3.14}, {"member": "α-quartz SiO₂(0001) with 9.7 F per nm²; site 1; (*O)₂SiF₂; bond to *O (a back bond)", "note": "Its own record lists a doubt.", "r²SCAN+rVV10": 3.55, "CCSD(T) on a cluster": 4.12, "HSE06-D3(BJ)": 4.07, "rev-vdW-DF2": 3.6, "RPBE": 4.63, "ωB97M-V on a cluster": 3.95}, {"member": "α-quartz SiO₂(0001) with 9.7 geminal silanols per nm²; site 1; (*O)₂SiF₂; bond to *O (a back bond)", "note": "Its own record lists a doubt.", "r²SCAN+rVV10": 3.97, "CCSD(T) on a cluster": 4.59, "HSE06-D3(BJ)": 4.53, "rev-vdW-DF2": 4.03, "RPBE": 5.28, "ωB97M-V on a cluster": 4.42}], "agreement": {"margin": 0.03, "all methods but CCSD(T) on a cluster and RPBE and ωB97M-V on a cluster": {"on_each_member's_sign": {"agree": 3, "disagree": 0}, "on_each_pair's_order": {"agree": 3, "disagree": 0}}, "all methods": {"on_each_member's_sign": {"agree": 3, "disagree": 0}, "on_each_pair's_order": {"agree": 3, "disagree": 0}}, "HSE06-D3(BJ) against r²SCAN+rVV10": {"on_each_member's_sign": {"agree": 3, "disagree": 0}, "on_each_pair's_order": {"agree": 3, "disagree": 0}, "mean_difference": 0.497, "mean_absolute_difference_as_percent_of_the_mean_size": 14.4, "mean_absolute_difference_in_changes_between_members_as_percent_of_their_mean_size": 13.2}, "rev-vdW-DF2 against r²SCAN+rVV10": {"on_each_member's_sign": {"agree": 3, "disagree": 0}, "on_each_pair's_order": {"agree": 3, "disagree": 0}, "mean_difference": 0.0233, "mean_absolute_difference_as_percent_of_the_mean_size": 1.4, "mean_absolute_difference_in_changes_between_members_as_percent_of_their_mean_size": 8.8}, "CCSD(T) on a cluster against r²SCAN+rVV10": {"on_each_member's_sign": {"agree": 3, "disagree": 0}, "on_each_pair's_order": {"agree": 3, "disagree": 0}, "mean_difference": 0.567, "mean_absolute_difference_as_percent_of_the_mean_size": 16.4, "mean_absolute_difference_in_changes_between_members_as_percent_of_their_mean_size": 9.6}, "RPBE against r²SCAN+rVV10": {"on_each_member's_sign": {"agree": 3, "disagree": 0}, "on_each_pair's_order": {"agree": 3, "disagree": 0}, "mean_difference": 1.02, "mean_absolute_difference_as_percent_of_the_mean_size": 29.7, "mean_absolute_difference_in_changes_between_members_as_percent_of_their_mean_size": 55.3}, "ωB97M-V on a cluster against r²SCAN+rVV10": {"on_each_member's_sign": {"agree": 3, "disagree": 0}, "on_each_pair's_order": {"agree": 3, "disagree": 0}, "mean_difference": 0.387, "mean_absolute_difference_as_percent_of_the_mean_size": 11.2, "mean_absolute_difference_in_changes_between_members_as_percent_of_their_mean_size": 12.3}}}, {"quantity": "the adsorption energy, in eV", "methods_and_checks": ["Plane-wave PAW DFT on slabs in VASP 6.6.1, with no zero-point terms. A learned potential proposed the structures, r²SCAN+rVV10 converged them, and any other method is a single point on those. Where 17 saddles from the same search were set against experiments, mostly for small molecules on silicon and metals, r²SCAN+rVV10's energy from the gas was off by 0.38 eV on average (70% of their mean size), and too low in 16. Against seven measured activation energies of eliminations from silanes, halodisilanes and germanes in the gas, r²SCAN+rVV10 with zero-point terms was off by 0.18 eV on average (8%), and missed our mark on the changes between like reactions (0.28 eV off, or about 100% of their mean size). On those molecules ωB97M-V (7%) and CCSD(T) (5%) met our marks. The highest step of one atom's removal didn't predict the measured activation energies of eight whole etches of Si and SiO₂, and missed our mark. Three of those, all by halogens or their atoms, had a stage for which no path to a stable product was found, and the other five were off by 0.8 eV on average (about 80%). These checks, and any counts of repeated searches, are from calculations in our DFT code, another code. The quickest 26 of 28 steps that were searched afresh in both codes had the same sort of outcome, though in one a search found only a part of the path. Their r²SCAN+rVV10 barriers and other energies differed by a mean 0.018 eV (under 2%), and by at most 0.05 eV but for two reaction energies (0.13 and 0.28 eV), whose searches probably found different products. The other 2 weren't compared. RPBE has no dispersion term, so can put a state that dispersion binds, as it does a large adsorbed molecule, far too high. The methods' agreement is therefore also counted without it. A value “on a cluster” is a hybrid's on the slab, corrected to the named method on a cluster that is cut from it, and so isn't independent of that hybrid's."], "members": [{"member": "amorphous SiO₂ with 4.1 F per nm²; site 2; (*O)₂SiF₂; bond to *O (a back bond)", "note": "Its own record lists a doubt.", "r²SCAN+rVV10": -0.33, "CCSD(T) on a cluster": -0.22, "HSE06-D3(BJ)": -0.23, "rev-vdW-DF2": -0.25, "RPBE": 0.27, "ωB97M-V on a cluster": -0.23}, {"member": "α-quartz SiO₂(0001) with 9.7 F per nm²; site 1; (*O)₂SiF₂; bond to *O (a back bond)", "note": "Its own record lists a doubt.", "r²SCAN+rVV10": -0.22, "CCSD(T) on a cluster": -0.13, "HSE06-D3(BJ)": -0.12, "rev-vdW-DF2": -0.15, "RPBE": 0.14, "ωB97M-V on a cluster": -0.14}, {"member": "α-quartz SiO₂(0001) with 9.7 geminal silanols per nm²; site 1; (*O)₂SiF₂; bond to *O (a back bond)", "note": "Its own record lists a doubt.", "r²SCAN+rVV10": -0.21, "CCSD(T) on a cluster": -0.13, "HSE06-D3(BJ)": -0.11, "rev-vdW-DF2": -0.14, "RPBE": 0.16, "ωB97M-V on a cluster": -0.13}], "agreement": {"margin": 0.03, "all methods but CCSD(T) on a cluster and RPBE and ωB97M-V on a cluster": {"on_each_member's_sign": {"agree": 3, "disagree": 0}, "on_each_pair's_order": {"agree": 2, "disagree": 0, "too_close_to_tell": 1}}, "all methods": {"on_each_member's_sign": {"agree": 0, "disagree": 3}, "on_each_pair's_order": {"agree": 0, "disagree": 2, "too_close_to_tell": 1}}, "HSE06-D3(BJ) against r²SCAN+rVV10": {"on_each_member's_sign": {"agree": 3, "disagree": 0}, "on_each_pair's_order": {"agree": 2, "disagree": 0, "too_close_to_tell": 1}, "mean_difference": 0.1, "mean_absolute_difference_as_percent_of_the_mean_size": 39.5, "mean_absolute_difference_in_changes_between_members_as_percent_of_their_mean_size": 0.0}, "rev-vdW-DF2 against r²SCAN+rVV10": {"on_each_member's_sign": {"agree": 3, "disagree": 0}, "on_each_pair's_order": {"agree": 2, "disagree": 0, "too_close_to_tell": 1}, "mean_difference": 0.0733, "mean_absolute_difference_as_percent_of_the_mean_size": 28.9, "mean_absolute_difference_in_changes_between_members_as_percent_of_their_mean_size": 8.3}, "CCSD(T) on a cluster against r²SCAN+rVV10": {"on_each_member's_sign": {"agree": 3, "disagree": 0}, "on_each_pair's_order": {"agree": 2, "disagree": 0, "too_close_to_tell": 1}, "mean_difference": 0.0933, "mean_absolute_difference_as_percent_of_the_mean_size": 36.8, "mean_absolute_difference_in_changes_between_members_as_percent_of_their_mean_size": 25.0}, "RPBE against r²SCAN+rVV10": {"on_each_member's_sign": {"agree": 0, "disagree": 3}, "on_each_pair's_order": {"agree": 0, "disagree": 2, "too_close_to_tell": 1}, "mean_difference": 0.443, "mean_absolute_difference_as_percent_of_the_mean_size": 175.0, "mean_absolute_difference_in_changes_between_members_as_percent_of_their_mean_size": 200.0}, "ωB97M-V on a cluster against r²SCAN+rVV10": {"on_each_member's_sign": {"agree": 3, "disagree": 0}, "on_each_pair's_order": {"agree": 2, "disagree": 0, "too_close_to_tell": 1}, "mean_difference": 0.0867, "mean_absolute_difference_as_percent_of_the_mean_size": 34.2, "mean_absolute_difference_in_changes_between_members_as_percent_of_their_mean_size": 16.7}}}, {"quantity": "the reaction energy, in eV", "methods_and_checks": ["Plane-wave PAW DFT on slabs in VASP 6.6.1, with no zero-point terms. A learned potential proposed the structures, r²SCAN+rVV10 converged them, and any other method is a single point on those. Where 17 saddles from the same search were set against experiments, mostly for small molecules on silicon and metals, r²SCAN+rVV10's energy from the gas was off by 0.38 eV on average (70% of their mean size), and too low in 16. Against seven measured activation energies of eliminations from silanes, halodisilanes and germanes in the gas, r²SCAN+rVV10 with zero-point terms was off by 0.18 eV on average (8%), and missed our mark on the changes between like reactions (0.28 eV off, or about 100% of their mean size). On those molecules ωB97M-V (7%) and CCSD(T) (5%) met our marks. The highest step of one atom's removal didn't predict the measured activation energies of eight whole etches of Si and SiO₂, and missed our mark. Three of those, all by halogens or their atoms, had a stage for which no path to a stable product was found, and the other five were off by 0.8 eV on average (about 80%). These checks, and any counts of repeated searches, are from calculations in our DFT code, another code. The quickest 26 of 28 steps that were searched afresh in both codes had the same sort of outcome, though in one a search found only a part of the path. Their r²SCAN+rVV10 barriers and other energies differed by a mean 0.018 eV (under 2%), and by at most 0.05 eV but for two reaction energies (0.13 and 0.28 eV), whose searches probably found different products. The other 2 weren't compared. RPBE has no dispersion term, so can put a state that dispersion binds, as it does a large adsorbed molecule, far too high. The methods' agreement is therefore also counted without it. A value “on a cluster” is a hybrid's on the slab, corrected to the named method on a cluster that is cut from it, and so isn't independent of that hybrid's."], "members": [{"member": "amorphous SiO₂ with 4.1 F per nm²; site 2; (*O)₂SiF₂; bond to *O (a back bond)", "note": "Its own record lists a doubt. It's to the lowest product found, which is at another bond or site than the path. The path's own is +0.11 eV in r²SCAN+rVV10. In the lowest product F98 lies 2.6 Å under Si72, where it may not get directly from the gas.", "r²SCAN+rVV10": -0.02, "HSE06-D3(BJ)": 0.18, "rev-vdW-DF2": 0.03, "RPBE": 0.32}, {"member": "α-quartz SiO₂(0001) with 9.7 F per nm²; site 1; (*O)₂SiF₂; bond to *O (a back bond)", "note": "Its own record lists a doubt. It's to the lowest product found. The path's own is +1.34 eV in r²SCAN+rVV10.", "r²SCAN+rVV10": 0.92, "HSE06-D3(BJ)": 1.35, "rev-vdW-DF2": 1.21, "RPBE": 2.34}, {"member": "α-quartz SiO₂(0001) with 9.7 geminal silanols per nm²; site 1; (*O)₂SiF₂; bond to *O (a back bond)", "note": "Its own record lists a doubt. It's to the lowest product found. The path's own is +1.65 eV in r²SCAN+rVV10.", "r²SCAN+rVV10": 0.99, "HSE06-D3(BJ)": 1.47, "rev-vdW-DF2": 1.31, "RPBE": 2.61}], "agreement": {"margin": 0.03, "all methods but RPBE": {"on_each_member's_sign": {"agree": 2, "disagree": 0, "too_close_to_tell": 1}, "on_each_pair's_order": {"agree": 3, "disagree": 0}}, "all methods": {"on_each_member's_sign": {"agree": 2, "disagree": 0, "too_close_to_tell": 1}, "on_each_pair's_order": {"agree": 3, "disagree": 0}}, "HSE06-D3(BJ) against r²SCAN+rVV10": {"on_each_member's_sign": {"agree": 2, "disagree": 0, "too_close_to_tell": 1}, "on_each_pair's_order": {"agree": 3, "disagree": 0}, "mean_difference": 0.37, "mean_absolute_difference_as_percent_of_the_mean_size": 57.5, "mean_absolute_difference_in_changes_between_members_as_percent_of_their_mean_size": 27.7}, "rev-vdW-DF2 against r²SCAN+rVV10": {"on_each_member's_sign": {"agree": 2, "disagree": 0, "too_close_to_tell": 1}, "on_each_pair's_order": {"agree": 3, "disagree": 0}, "mean_difference": 0.22, "mean_absolute_difference_as_percent_of_the_mean_size": 34.2, "mean_absolute_difference_in_changes_between_members_as_percent_of_their_mean_size": 26.7}, "RPBE against r²SCAN+rVV10": {"on_each_member's_sign": {"agree": 2, "disagree": 0, "too_close_to_tell": 1}, "on_each_pair's_order": {"agree": 3, "disagree": 0}, "mean_difference": 1.13, "mean_absolute_difference_as_percent_of_the_mean_size": 175.1, "mean_absolute_difference_in_changes_between_members_as_percent_of_their_mean_size": 126.7}}}]}